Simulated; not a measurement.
{"material": "amorphous Sc₀.₈Ta₀.₂O₁.₇ on InAs", "family": "amorphous insulators on silicon, germanium and other cubic channels", "design": {"channel": "InAs", "host": "Sc", "guest": "Ta", "share": 0.2, "nitrogen": 0}, "what": "one cell of amorphous Sc₀.₈Ta₀.₂O₁.₇", "formula": "Sc32Ta8O68", "method": "Quenched from the melt with the learned potential PET-MAD, which also gave the vibrations, and relaxed with its cell in r²SCAN (our DFT code). The gap with vibrations is from one snapshot, so its difference from the gap at rest is noisy. A gap is at Γ. It passes over one filled level for every 20 anions, and up to as many empty ones that are spread over fewer than ten atoms. Our DFT code is version 0.2.0, and VASP is version 6.6.1, in our patched build r10. PET-MAD gives forces in two ways, as the gradient of its energy and by a quicker direct prediction, which needn't agree with it. This cell was quenched with the gradient, and the glasses in the method's own check against measurements with the direct forces. The optical permittivity is from r²SCAN in VASP.", "check_against_measurements": {"summary": "This method failed its check, against internal photoemission from one group on 12 channels and photoemission from seven groups on silicon. Between channels, a change in the insulator's conduction edge over the channel's valence edge was 0.68 eV off (root mean square), where 0.5 was allowed and predicting no change gives 0.70. A change of insulator was 0.69 eV off for electrons, against 0.64, and 0.87 for holes, against 0.92. Without silica, both were about twice as far off as predicting no change. Against internal photoemission, the conduction edges of insulators other than silica lay 0.5 eV too low on silicon, on average, and 0.5 eV too high on germanium. Barriers for holes were 0.7 eV too high on average, and Al₂O₃'s and HfO₂'s on silicon 0.9 to 2.3 eV too high. Nine of the alloy channels weren't compared, SiGe among them. The channel's gap, which the barrier for electrons subtracts, is unchecked, as are the density, the permittivity and the bonds.", "properties": {}}, "caveats": ["By our own rule, a cell is partly crystallised if its cations' strongest Bragg peak is over half a perfect crystal's. Glassy ones have 0.15 to 0.4 of it, and some lie between.", "The hybrid's gaps of these glasses can miss those of real films by about 2 eV either way. Silica's is 9.9 eV against a measured 8.9 (Afanas'ev and Stesmans, 2000)."], "quench_ps": 14.1, "partly_crystallised": false, "density_g_cm3": 4.702, "optical_permittivity_zz": 4.082, "gap_ev": {"r2scan": 4.253, "hse06": 5.388, "dielectric_dependent_pbe0": 6.106, "dielectric_dependent_pbe0_with_vibrations": 5.867}, "cations": {"Sc": {"anions_around": 5.812, "median_bond_angstrom": 2.105}, "Ta": {"anions_around": 5.75, "median_bond_angstrom": 1.982}}, "largest_force_left_ev_angstrom": 0.026, "structure_from_learned_potential": {"lattice_angstrom": [[11.222, 0.0, 0.0], [0.0, 11.222, 0.0], [0.0, 0.0, 11.222]], "sites_fractional": [["O", 0.2885, 0.5165, 0.0454], ["Sc", 0.1815, 0.186, 0.1317], ["O", 0.2552, 0.3508, 0.811], ["O", 0.9637, 0.4107, 0.7432], ["Sc", 0.512, 0.758, 0.6693], ["Sc", 0.5819, 0.8472, 0.3728], ["O", 0.8409, 0.2067, 0.6103], ["O", 0.3394, 0.2378, 0.5036], ["Sc", 0.1138, 0.4472, 0.8717], ["O", 0.2913, 0.0974, 0.265], ["O", 0.3859, 0.8899, 0.6765], ["Ta", 0.3835, 0.6407, 0.3665], ["Sc", 0.6266, 0.7166, 0.9374], ["O", 0.7628, 0.6503, 0.0475], ["O", 0.9687, 0.0535, 0.3976], ["O", 0.5853, 0.1427, 0.5991], ["Sc", 0.0603, 0.7796, 0.8296], ["Sc", 0.2088, 0.8887, 0.6232], ["O", 0.7216, 0.8177, 0.2437], ["O", 0.9219, 0.8911, 0.8503], ["O", 0.3376, 0.2481, 0.0617], ["O", 0.1216, 0.2554, 0.5976], ["O", 0.4014, 0.7993, 0.2916], ["O", 0.5782, 0.3762, 0.4382], ["O", 0.4846, 0.5617, 0.9619], ["Sc", 0.4521, 0.128, 0.1515], ["Ta", 0.7686, 0.9404, 0.833], ["O", 0.6508, 0.749, 0.5414], ["O", 0.0103, 0.2083, 0.1802], ["O", 0.4922, 0.2856, 0.2344], ["O", 0.4341, 0.6856, 0.5264], ["O", 0.8052, 0.347, 0.9765], ["O", 0.1121, 0.7323, 0.6578], ["Sc", 0.2764, 0.3624, 0.6324], ["Sc", 0.5351, 0.473, 0.8099], ["Sc", 0.6889, 0.9876, 0.1301], ["O", 0.805, 0.9553, 0.6536], ["O", 0.929, 0.7924, 0.4652], ["O", 0.6739, 0.5861, 0.8221], ["O", 0.269, 0.7747, 0.0581], ["Sc", 0.0977, 0.7355, 0.3746], ["O", 0.7487, 0.1014, 0.8501], ["Sc", 0.3512, 0.9497, 0.8541], ["Ta", 0.8983, 0.1713, 0.3023], ["O", 0.4396, 0.7921, 0.9139], ["O", 0.4583, 0.376, 0.6768], ["O", 0.6519, 0.8243, 0.7709], ["O", 0.9939, 0.2881, 0.4151], ["Sc", 0.8156, 0.4741, 0.8484], ["Sc", 0.4162, 0.076, 0.5891], ["O", 0.1854, 0.9023, 0.8075], ["Ta", 0.8029, 0.8025, 0.5792], ["Sc", 0.2731, 0.6297, 0.6132], ["Sc", 0.9311, 0.4696, 0.3505], ["O", 0.5538, 0.7259, 0.1065], ["O", 0.2207, 0.3216, 0.2931], ["Sc", 0.0028, 0.5838, 0.6074], ["Sc", 0.458, 0.4232, 0.0948], ["O", 0.109, 0.3292, 0.0114], ["Sc", 0.1757, 0.1908, 0.428], ["O", 0.1286, 0.0119, 0.0684], ["O", 0.5145, 0.3332, 0.9332], ["Sc", 0.9335, 0.6402, 0.1017], ["Ta", 0.3345, 0.6476, 0.9356], ["O", 0.3954, 0.5003, 0.2586], ["O", 0.1585, 0.4991, 0.6554], ["O", 0.9881, 0.7848, 0.22], ["Sc", 0.3653, 0.2423, 0.8855], ["Sc", 0.6769, 0.242, 0.9287], ["O", 0.0482, 0.578, 0.4373], ["O", 0.8232, 0.5952, 0.2721], ["Sc", 0.4332, 0.8535, 0.1092], ["O", 0.6268, 0.1484, 0.0779], ["O", 0.3979, 0.6245, 0.7573], ["O", 0.6211, 0.4761, 0.1694], ["Sc", 0.205, 0.4812, 0.204], ["Sc", 0.3164, 0.9472, 0.366], ["Ta", 0.1257, 0.8576, 0.1175], ["Sc", 0.8722, 0.895, 0.3181], ["Sc", 0.399, 0.3572, 0.3778], ["Sc", 0.657, 0.3295, 0.288], ["O", 0.2407, 0.7762, 0.4803], ["O", 0.7381, 0.9296, 0.439], ["O", 0.8814, 0.4532, 0.5312], ["O", 0.4737, 0.9659, 0.4592], ["Sc", 0.9503, 0.3609, 0.0835], ["O", 0.2243, 0.6394, 0.2852], ["O", 0.6847, 0.3622, 0.7652], ["Sc", 0.6078, 0.3173, 0.6056], ["O", 0.5609, 0.6532, 0.3351], ["O", 0.9606, 0.5211, 0.9579], ["O", 0.0358, 0.7583, 0.0082], ["O", 0.1834, 0.6264, 0.8649], ["Sc", 0.7359, 0.0818, 0.5302], ["O", 0.7386, 0.1822, 0.3756], ["O", 0.8374, 0.3422, 0.2451], ["O", 0.2351, 0.0281, 0.5131], ["O", 0.5324, 0.9707, 0.216], ["Ta", 0.9598, 0.3144, 0.5949], ["O", 0.3971, 0.0094, 0.0182], ["O", 0.8733, 0.6905, 0.6832], ["Ta", 0.6734, 0.6376, 0.2025], ["O", 0.1722, 0.8824, 0.2772], ["O", 0.3229, 0.5001, 0.4809], ["O", 0.7002, 0.89, 0.9828], ["O", 0.0242, 0.4986, 0.1901], ["O", 0.3768, 0.1082, 0.7704], ["O", 0.8419, 0.0366, 0.204]]}, "structure_after_r2scan": {"lattice_angstrom": [[11.083, 0.42, -0.26], [0.42, 11.066, 0.178], [-0.26, 0.178, 11.471]], "sites_fractional": [["O", 0.2669, 0.5192, 0.0324], ["Sc", 0.1757, 0.153, 0.1145], ["O", 0.257, 0.3418, 0.841], ["O", 0.9428, 0.3986, 0.7464], ["Sc", 0.5401, 0.7309, 0.6735], ["Sc", 0.5802, 0.8686, 0.339], ["O", 0.8083, 0.2365, 0.5971], ["O", 0.3404, 0.2368, 0.5175], ["Sc", 0.1369, 0.4478, 0.9252], ["O", 0.298, 0.0965, 0.2458], ["O", 0.409, 0.894, 0.6672], ["Ta", 0.3943, 0.6648, 0.363], ["Sc", 0.6223, 0.7347, 0.9349], ["O", 0.7553, 0.6421, 0.0445], ["O", 0.9231, 0.0449, 0.4279], ["O", 0.5894, 0.1392, 0.5888], ["Sc", 0.0512, 0.7867, 0.8336], ["Sc", 0.24, 0.8665, 0.6046], ["O", 0.7291, 0.8268, 0.2342], ["O", 0.9248, 0.9196, 0.8605], ["O", 0.3368, 0.2646, 0.0775], ["O", 0.1085, 0.2341, 0.6136], ["O", 0.395, 0.8198, 0.2622], ["O", 0.5804, 0.3818, 0.4542], ["O", 0.4725, 0.565, 0.9729], ["Sc", 0.4553, 0.1473, 0.1717], ["Ta", 0.7627, 0.9526, 0.8256], ["O", 0.6927, 0.7042, 0.5785], ["O", 0.0277, 0.1928, 0.207], ["O", 0.4882, 0.2953, 0.2563], ["O", 0.4563, 0.6622, 0.5305], ["O", 0.8039, 0.3482, 0.9824], ["O", 0.1609, 0.706, 0.5907], ["Sc", 0.2708, 0.3019, 0.6753], ["Sc", 0.5193, 0.4764, 0.8176], ["Sc", 0.698, 0.987, 0.1204], ["O", 0.8068, 0.9542, 0.6537], ["O", 0.9377, 0.7669, 0.4687], ["O", 0.6493, 0.6017, 0.8135], ["O", 0.2716, 0.7695, 0.0494], ["Sc", 0.1119, 0.74, 0.3946], ["O", 0.7129, 0.1122, 0.8367], ["Sc", 0.3452, 0.9584, 0.8271], ["Ta", 0.8946, 0.1644, 0.3061], ["O", 0.4323, 0.806, 0.9102], ["O", 0.4372, 0.4055, 0.6674], ["O", 0.6487, 0.838, 0.7721], ["O", 0.9856, 0.2767, 0.4229], ["Sc", 0.8125, 0.4731, 0.853], ["Sc", 0.427, 0.0675, 0.5761], ["O", 0.1906, 0.8839, 0.7771], ["Ta", 0.8186, 0.7985, 0.5823], ["Sc", 0.3167, 0.5678, 0.6139], ["Sc", 0.935, 0.4613, 0.3484], ["O", 0.5539, 0.7465, 0.0998], ["O", 0.2255, 0.3327, 0.3306], ["Sc", 0.0369, 0.5846, 0.5916], ["Sc", 0.431, 0.4316, 0.1015], ["O", 0.0943, 0.2925, 0.0098], ["Sc", 0.1712, 0.2036, 0.4414], ["O", 0.1381, 0.9785, 0.0782], ["O", 0.5048, 0.3356, 0.9369], ["Sc", 0.931, 0.6337, 0.1024], ["Ta", 0.3237, 0.6579, 0.9292], ["O", 0.389, 0.5222, 0.2548], ["O", 0.1736, 0.4657, 0.6357], ["O", 0.9821, 0.7628, 0.224], ["Sc", 0.3756, 0.2187, 0.9149], ["Sc", 0.6724, 0.2497, 0.9385], ["O", 0.0717, 0.5617, 0.4054], ["O", 0.8202, 0.5898, 0.2688], ["Sc", 0.4186, 0.875, 0.0879], ["O", 0.6221, 0.1558, 0.0796], ["O", 0.3972, 0.6333, 0.7637], ["O", 0.6108, 0.4835, 0.1754], ["Sc", 0.1902, 0.5041, 0.2749], ["Sc", 0.2994, 0.9525, 0.3539], ["Ta", 0.1257, 0.8245, 0.1427], ["Sc", 0.8763, 0.8837, 0.3211], ["Sc", 0.3976, 0.3642, 0.3978], ["Sc", 0.6527, 0.342, 0.3027], ["O", 0.2834, 0.7895, 0.4436], ["O", 0.7336, 0.9079, 0.4461], ["O", 0.9052, 0.4705, 0.5264], ["O", 0.4706, 0.9755, 0.4334], ["Sc", 0.9507, 0.3494, 0.0916], ["O", 0.2128, 0.6862, 0.2563], ["O", 0.6722, 0.3689, 0.7776], ["Sc", 0.6108, 0.3124, 0.6177], ["O", 0.5684, 0.675, 0.3323], ["O", 0.9602, 0.5127, 0.9651], ["O", 0.0346, 0.7523, 0.0156], ["O", 0.1729, 0.6296, 0.8494], ["Sc", 0.747, 0.0793, 0.5162], ["O", 0.7247, 0.175, 0.3589], ["O", 0.8339, 0.3351, 0.2463], ["O", 0.2357, 0.026, 0.506], ["O", 0.5359, 0.976, 0.1922], ["Ta", 0.9492, 0.3177, 0.6042], ["O", 0.3748, 0.0394, 0.9881], ["O", 0.9329, 0.7149, 0.7004], ["Ta", 0.668, 0.6375, 0.1939], ["O", 0.1205, 0.9046, 0.2988], ["O", 0.3086, 0.5302, 0.4405], ["O", 0.7082, 0.895, 0.9752], ["O", 0.0256, 0.482, 0.1909], ["O", 0.3626, 0.1299, 0.7511], ["O", 0.8517, 0.0334, 0.2049]]}, "run_times": ["r²SCAN and HSE06 on the channel's crystal in our DFT code (8 atoms): 52 s on 16 vCPUs (AMD EPYC).", "melt and quench of the insulator on the channel with PET-MAD, 10 runs (262 atoms): 671 to 1,793 s each on 16 vCPUs (AMD EPYC, Intel Xeon).", "r²SCAN relaxation of the stack in our DFT code, 10 runs (262 atoms): 370 to 686 s each on 16 vCPUs (AMD EPYC, Intel Xeon).", "melt, quench and vibrations of the glass with PET-MAD, on its energy's gradient, 6 runs (108 atoms): 2,922 to 3,204 s each on 4 vCPUs (Intel Xeon).", "r²SCAN relaxation of the glass in our DFT code, 6 runs (108 atoms): 87 to 781 s each on 16 vCPUs (AMD EPYC, Intel Xeon).", "levels of the glass in our DFT code, once with HSE06 and twice with dielectric-dependent PBE0, 6 runs (108 atoms): 212 to 793 s each on 16 vCPUs (AMD EPYC, Intel Xeon)."]}